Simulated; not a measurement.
{"formula": "ScNb2Ge2", "space_group": "P4/mbm", "property": "electric field gradients and quadrupole couplings", "method": {"name": "r²SCAN", "program": "dft", "known_error": "In our tests on 74 crystals, 83 quadrupole couplings of various elements lay typically 10% from the measured ones, and within 25% four times in five, though small ones can be far off."}, "notes": ["The gradients are for atoms at rest. Vzz is the tensor's principal value of largest size. A coupling is the size of eQVzz/h, for the isotope's tabulated quadrupole moment Q (Stone, IAEA, INDC(NDS)-0833, 2021)."], "caution": "Some of these results are doubtful; see the notes after them.", "structure": {"cell": {"a": 7.015, "c": 3.523}, "sites": [["Sc", "2a", 0, 0, 0], ["Nb", "4h", 0.165, 0.665, 0.5], ["Ge", "4g", 0.3684, 0.8684, 0]], "relaxed_in": "r²SCAN", "starting_structure": "a calculated one from the Alexandria database"}, "values": {"sites": {"Sc": {"Vzz_1e21_V_per_m2": -1.97, "asymmetry": 0.0, "isotope": "45Sc", "quadrupole_coupling_size_MHz": 10.5, "highest_NQR_line_MHz": 2.24}, "Nb": {"Vzz_1e21_V_per_m2": -0.92, "asymmetry": 0.18, "Vzz_axis": "at right angles to c", "isotope": "93Nb", "quadrupole_coupling_size_MHz": 7.14, "highest_NQR_line_MHz": 1.19}, "Ge": {"Vzz_1e21_V_per_m2": 5.57, "asymmetry": 0.26, "isotope": "73Ge", "quadrupole_coupling_size_MHz": 26.4, "highest_NQR_line_MHz": 4.37}}}, "ground_state": {"method": "r²SCAN", "program": "dft", "energy_above_hull_meV_per_atom": 102, "magnetic_order": "none"}, "notes_on_the_results": {"notes": ["By Löwdin's projections, Nb's d orbitals hold 4.49 electrons, and dxy + dx²−y² − (dxz + dyz)/2 − dz² is +0.01, with z along the axis of Vzz. These counts move charge from anions to cations, so they compare only between sites with like neighbours, and to about 0.03 electron. A positive imbalance makes Vzz more positive, but uneven p orbitals, which aren't counted, often outweigh it.", "At Sc and Ge, a coarser mesh of k-points may change the gradient by up to a quarter, or by 0.04 × 10²¹ V/m² where it is small."]}, "run_times": {"this_property": ["r²SCAN single point with electric field gradients (10 atoms, 2,268 k-points): 10 s on 16 vCPUs (AMD EPYC).", "r²SCAN single point with electric field gradients (10 atoms, 1,078 k-points): 35 s on 4 vCPUs (Intel Xeon).", "r²SCAN single point (10 atoms, 504 k-points): 29 s on 4 vCPUs (Intel Xeon).", "Together these used 6.9 vCPU-minutes."]}}